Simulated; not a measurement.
{"defect": "F in place of O", "place": "9.1 Å from the electrode's outer plane at interface 1, in the amorphous HfO₂", "stack": "amorphous HfO₂ between Ru(0001) electrodes", "series": ["F in place of O, in a stack of amorphous HfO₂ between Ru(0001) electrodes, by its depth", "Impurities in place of O in the middle of the oxide, in a stack of amorphous HfO₂ between Ru(0001) electrodes, by the element", "F in place of O in the middle of the oxide, for amorphous HfO₂ between electrodes, by the electrode"], "model": "The clean cell has 204 atoms and an area of 95 Å², with sides of 9.8 and 9.8 Å. It repeats the electrode and the oxide with no vacuum, so it's a shorted capacitor with two interfaces, whose outer planes of metal are 19.0 Å apart. The electrode is 5 atomic planes of hcp Ru(0001). It has r²SCAN's lattice. The oxide has its exact formula, with no further oxygen for the electrode. So thin a glass lies partly in layers along the electrodes. The learned potential PET-MAD melted the oxide and cooled it over 19 ps to its bulk's density, with springs that kept the electrode whole and the layers from mixing. r²SCAN took the lowest of 2 such stacks, tried 14 local disturbances on it (none of the last round lowered it by over 0.06 eV), and relaxed its atoms and period. It is one model, and a real interface has many structures. A barrier comes from a straight line through the oxide's inner potentials, extended towards the metal, though in a glass they can bend. ", "method": "Plane-wave PAW DFT, with waves that fade out about a cutoff of 510 eV and end at 561, a shifted 2×2×1 k-mesh and 0.2 eV of Gaussian smearing, extrapolated to none. The meta-GGA r²SCAN and the screened hybrid HSE06 each relaxed all the atoms, and the meta-GGA LAK is a single point on r²SCAN's structures. Each functional's last run had a search for lower electronic states, and a free spin unless a note says otherwise. A hybrid gives the oxide the widest gap of these, and is the least suited to the metal. The learned potential PET-MAD relaxed 25 starts at this site. r²SCAN relaxed 3 of the resulting forms, and then the lowest with its ions moved as for a higher and a lower charge. HSE06 began from r²SCAN's lowest, from any near rival of another charge, and with those moves if a level lay near the Fermi level. Before r²SCAN's lowest form was chosen, another learned potential relaxed 64 distortions of the best so far, which gave no new form to try. The lattice is the clean stack's. Every formation energy includes r²SCAN's step to a 4×4×1 mesh, which is −0.00 eV. The oxide's band edges are its bulk's in the same functional, lined up by the potential at its inner atoms. A glass's lie in the tails of its bands. The cell is neutral, so any charge on the defect comes from the electrodes, whose Fermi level sets it. Every value is for this cell's 10.5 × 10¹³ defects per cm², with no correction to a lone defect. Inside the oxide that density favours smaller charges, lowers a positive defect's levels and raises a negative one's. No value has vibrations or temperature.", "known_errors": "Against 10 measured barriers for electrons, in stacks with stoichiometric interfaces, HSE06 was 1.34 eV off on average (42% of their size), mostly too low. That failed our check, as it did no better between like cases than predicting no change. Against 8 measured barriers for electrons, in stacks with oxidised interfaces, HSE06 was 0.80 eV off on average (25% of their size), mostly too low. That failed our check, as it did no better between like cases than predicting no change. A defect's shift of the barrier had the measured sign in 9 of 9 cases in HSE06, as a median over sites, though 7 of those medians were under 0.1 eV. No formation energy or size of a shift was checked. Where this model's barriers differ from a real gate's, a defect inside the oxide can take another charge there, and its energy differs by about its charge times that. In r²SCAN, doubling the cell's area (at one k-point) lowered the formation energies of charged defects inside the oxide by 0.07 to 0.21 eV in HfO₂ (four cases, averaging 3.5% of their mean size) and by 0.4 to 0.5 eV in SiO₂ (three, 23%). It moved two in amorphous Al₂O₃ by −0.1 and +0.7 eV, the second of which had rebuilt the small cell's glass, and two at an interface by up to 0.06 eV. A harder search, from other random starts, agreed within 0.02 eV in 22 of 23 sampled cases, and lowered one O vacancy in a glass by 1.4 eV (23%). Both used only PET-MAD. Further starts from another learned potential lowered 5 of 50 cases by over 0.1 eV, by a median of 0.4 eV (19%) and up to 4.8, and the method says whether this case had those. No search annealed, so a lower form can still be missed, above all in a glass.", "notes": ["With a free spin HSE06 makes a false magnet of this electrode (0.26 μB on its average atom), so its values here have no spin."], "conventions": "A formation energy exchanges atoms with F₂ molecules and O₂ molecules. Edges and peaks count from the Fermi level, and the near atoms' places from the defect, with z rising through the oxide from interface 1 to 2. The barrier runs from the Fermi level to the oxide's conduction edge, and HSE06's is for its own relaxed stack. The bands' shift fades towards a far electrode because the two are shorted. A peak is one in the density of Kohn–Sham states on the oxide's atoms near the defect, between −5 and +2.8 eV, and isn't a charge transition level. An orbital of both spins that lay wholly on those atoms would count as two states. The defect's charge state counts from the clean site, and is inferred from the count of electrons, the spin and the electrode's gain of Bader electrons, where those agree. Other charge states are given if they were found within 0.7 eV in r²SCAN, or 0.35 in HSE06. The electrode's gain is a tenth to four fifths of the charge, since the oxide's polarisation offsets part of it, and its outer layer can take part.", "the_site_in_the_clean_stack_in_r²SCAN": [{"atom": "O199", "bonds_angstrom": ["Hf 1.98", "Hf 2.12", "Hf 2.51"], "bader_charge": -1.33}], "formation_energy_eV": {"HSE06": -1.47, "LAK": -1.34, "r²SCAN": -1.31}, "inferred_charge_state": {"HSE06": "+1", "LAK": "+1", "r²SCAN": "+1"}, "electron_barrier_of_the_clean_interface_eV": {"HSE06": 2.27, "LAK": 1.93, "r²SCAN": 1.87}, "agreement_of_the_functionals": {"formation_energy": "the same sign in all, with a spread of 0.16 eV, or 12% of its mean size"}, "relaxed_structure": {"HSE06": {"bonds_angstrom": {"F205": {"Hf83": 2.1, "Hf138": 2.23}}, "new_bonds_between_host_atoms_angstrom": {"Hf83–O123": 2.16, "O116–Hf185": 2.15, "Hf121–O128": 2.64, "Hf126–O187": 2.41, "O130–Hf164": 2.51}, "broken_bonds_angstrom": {"Hf94–O116": 2.97, "O123–Hf185": 3.47, "Hf126–O145": 2.95, "O128–Hf129": 3.28}, "largest_move_of_a_host_atom_angstrom": {"within 5 Å": 0.85, "beyond": 0.56}, "near_atoms_angstrom": {"F205": [0.0, 0.0, 0.0], "Hf83": [0.27, -1.55, 1.39], "Hf138": [2.04, 0.43, -0.8], "O145": [2.16, -1.35, 0.21], "O106": [1.93, 1.43, 1.0], "O128": [-2.05, 1.63, 0.36], "O123": [-1.72, -1.92, 0.66], "O113": [1.19, -0.44, -2.41], "O76": [0.86, 2.03, -1.64], "Hf164": [-2.67, -0.12, 1.07], "O109": [-1.23, -0.43, 2.56], "Hf193": [-0.98, 2.68, -0.98], "O172": [1.69, -0.55, 2.63], "O171": [0.41, -3.26, 0.23], "O97": [-1.36, 1.22, -2.81], "O81": [-3.16, -0.18, -1.25], "O133": [-1.32, -2.49, -2.24]}}, "r²SCAN": {"bonds_angstrom": {"F205": {"Hf83": 2.09, "Hf138": 2.25}}, "new_bonds_between_host_atoms_angstrom": {"Hf83–O123": 2.17, "O116–Hf185": 2.17, "Hf121–O128": 2.74, "Hf126–O187": 2.41, "O130–Hf164": 2.54}, "broken_bonds_angstrom": {"Hf94–O116": 2.87, "O123–Hf185": 3.46, "Hf126–O145": 2.87, "O128–Hf129": 3.19}, "largest_move_of_a_host_atom_angstrom": {"within 5 Å": 0.85, "beyond": 0.53}}}, "other_minima_without_the_electronic_search": {"r²SCAN": [{"eV_higher": 0.24, "bonded_to": "two Hf"}]}, "electrons": {"HSE06": {"oxide_edges_nearest_the_defect_in_the_clean_stack_eV": {"valence": -3.11, "conduction": 2.44}, "those_edges_as_the_layer_of_defects_shifts_them_eV": {"valence": -3.28, "conduction": 2.27}, "peaks_that_it_adds_in_that_gap": "none found", "bader_electrons_gained_by_the_electrode": 0.38, "bader_charges": {"F205": -0.81, "Hf83": 2.77, "Hf138": 2.77}, "their_changes_from_the_clean_stack": {"Hf83": 0.07, "Hf138": 0.01}, "shift_of_the_oxide's_bands_eV_by_distance_from_that_interface": {"4 Å": -0.1, "6 Å": -0.17, "10 Å": -0.11, "13 Å": -0.18, "15 Å": -0.1}}, "LAK": {"oxide_edges_nearest_the_defect_in_the_clean_stack_eV": {"valence": -2.51, "conduction": 2.08}, "those_edges_as_the_layer_of_defects_shifts_them_eV": {"valence": -2.69, "conduction": 1.89}, "peaks_that_it_adds_in_that_gap": "none found", "bader_electrons_gained_by_the_electrode": 0.4, "bader_charges": {"F205": -0.81, "Hf83": 2.78, "Hf138": 2.77}, "their_changes_from_the_clean_stack": {"Hf83": 0.07, "Hf138": 0.01}, "spin_on_the_near_atoms_muB": 0.0, "shift_of_the_oxide's_bands_eV_by_distance_from_that_interface": {"4 Å": -0.09, "6 Å": -0.19, "10 Å": -0.13, "13 Å": -0.17, "15 Å": -0.08}}, "r²SCAN": {"oxide_edges_nearest_the_defect_in_the_clean_stack_eV": {"valence": -2.43, "conduction": 2.01}, "those_edges_as_the_layer_of_defects_shifts_them_eV": {"valence": -2.61, "conduction": 1.83}, "peaks_that_it_adds_in_that_gap": "none found", "bader_electrons_gained_by_the_electrode": 0.36, "bader_charges": {"F205": -0.8, "Hf83": 2.73, "Hf138": 2.72}, "their_changes_from_the_clean_stack": {"Hf83": 0.07, "Hf138": 0.01}, "spin_on_the_near_atoms_muB": 0.0, "shift_of_the_oxide's_bands_eV_by_distance_from_that_interface": {"4 Å": -0.08, "6 Å": -0.18, "10 Å": -0.12, "13 Å": -0.17, "15 Å": -0.08}}}, "run_times": ["search of the defect's forms with the learned potential PET-MAD (204 atoms): 447 s on 16 vCPUs (AMD EPYC).", "relaxation with r²SCAN, 7 runs (204 atoms): 102 to 1,131 s each on 16 vCPUs (AMD EPYC, Intel Xeon).", "single point with r²SCAN, 4 runs (204 atoms): 483 to 1,688 s each on 16 vCPUs (AMD EPYC, Intel Xeon).", "relaxations with a learned potential, and not DFT (204 atoms): 13 s on one shared H100.", "single point with HSE06, 4 runs (204 atoms): 61 to 1,235 s each on one H200.", "relaxation with HSE06 (204 atoms): 37 s on one H100.", "relaxation with HSE06, 2 runs (204 atoms): 26 to 31 s each on one H200.", "single point with LAK, 2 runs (204 atoms): 3,643 to 6,884 s each on 16 vCPUs (AMD EPYC)."]}